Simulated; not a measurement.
{"formula": "GeTe2", "space_group": "I-42d", "property": "second-order optical susceptibility", "method": {"name": "r²SCAN perturbation theory to third order, for the electrons at low frequency with the ions held, on the structure from r²SCAN+rVV10", "program": "The DFT code, with our own scripts for the figures over directions", "known_error": "In our tests on CdTe, ZnGeP₂, GaAs and ZnO, whose gaps in r²SCAN are under 1.5 eV, the largest entries were 1.2, 1.2, 1.35 and 3.2 times those measured with infrared light (ZnO's by Zu et al., arXiv:2304.14532), and a smaller entry was far rougher."}, "notes": ["The response has local fields but no excitons, and keeps r²SCAN's own gap, which is about 0.4 eV on its k-mesh, though a mesh can miss the band edges.", "d is half of χ⁽²⁾, in Voigt's notation with x, y and z along a, b and c. Symmetry, and Kleinman's at low frequency, gives the entries that aren't listed, and all change sign in the inverted crystal.", "A powder's d is Kurtz and Perry's root mean square over orientations, which ignores phase matching. The largest d is a size, without its sign.", "If spin–orbit coupling, which this response leaves out, makes the real gap narrower than r²SCAN's is without it, the electrons' response is probably larger, and if it closes or inverts the gap these values don't hold.", "The remaining notes are on the crystal's structure and ground state.", "With spin–orbit coupling a gap in r²SCAN+rVV10 is usually too narrow, so it needn't be nearer the real one than the gap without."], "caution": "The crystal's structure or ground state is in some doubt; see the notes after the results.", "values": {"powder_d_pm_per_V": 235, "largest_d_with_pump_and_harmonic_polarised_alike_pm_per_V": 321, "light_polarised_for_that_d": "at θ = 55° from z and φ = 45° from x", "d_pm_per_V": {"d14": 278}, "refractive_indices_for_light_polarised": {"across c": 3.255, "along c": 3.39}, "miller_ratio_pm_per_V": 0.242}, "structure": {"cell": {"a": 6.147, "c": 10.747}, "sites": [["Ge", "4a", 0, 0, 0], ["Te", "8d", 0.2611, 0.25, 0.125]], "relaxed_in": "r²SCAN+rVV10", "starting_structure": "a calculated one from the Alexandria database"}, "ground_state": {"method": "r²SCAN+rVV10", "program": "dft", "energy_above_hull_meV_per_atom": 25, "magnetic_order": "none"}, "notes_on_the_results": {"notes": ["Miller's ratio is the powder's d over the cube of the mean linear susceptibility. The run bounds its own numerical error at 0.15 pm/V in an entry of d.", "The remaining notes are on the crystal's structure and ground state.", "In r²SCAN+rVV10, a gap as narrow as this crystal's is often half the real one, or less."]}, "run_times": {"this_property": ["r²SCAN DFPT Raman tensors and χ⁽²⁾ with their ground state (6 atoms, 4×4×4 k-mesh, 6×6×6 k-mesh for the density and further k-points of its own for the field's response): 3.6 min on 16 vCPUs (AMD EPYC)."]}}